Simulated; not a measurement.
{"formula": "RbGaZrCl6", "space_group": "P-31c", "property": "relaxed structure and formation energy", "method": {"name": "r²SCAN+rVV10", "program": "dft"}, "notes": ["A learned potential took the relaxation's first steps, and DFT finished it. No distortion of lower symmetry was looked for, except any that an order of spins or orbitals brings, so the crystal may be unstable against one.", "The hull is built from a list of measured and predicted phases of these elements, in the same method. Most of those were relaxed by a learned potential and then loosely by DFT, which in a few left the potential's cell as it was.", "In our tests the cohesive energies of 22 transition metals missed by 0.4 eV per atom on average, and a compound carries its elements' errors in proportion.", "Our list of phases has no other structure of this formula, so none was compared.", "The gap of a halide in r²SCAN+rVV10 is typically 25 to 35% too narrow, by our tests."], "structure": {"cell": {"a": 7.272, "c": 12.571}, "sites": [["Rb", "2b", 0, 0, 0], ["Ga", "2c", "1/3", "2/3", 0.25], ["Zr", "2d", "2/3", "1/3", 0.25], ["Cl", "12i", 0.0472, 0.3962, 0.6366]], "relaxed_in": "r²SCAN+rVV10", "before_relaxation": {"source": "a calculated one from the Alexandria database", "space_group": "P-31c", "cell": {"a": 7.346, "c": 13.582}, "sites": [["Rb", "2b", 0, 0, 0], ["Ga", "2c", "1/3", "2/3", 0.25], ["Zr", "2d", "2/3", "1/3", 0.25], ["Cl", "12i", 0.0494, 0.3949, 0.6441]]}}, "values": {"formation_energy_eV_per_atom": -1.912, "energy_above_hull_meV_per_atom": 72, "cohesive_energy_eV_per_atom": 3.88, "band_gap_eV": 2.97, "gap_is_direct": false, "least_direct_gap_eV": 3.0, "density_g_per_cm3": 2.65, "volume_Å3_per_atom": 31.98, "magnetic_order": "none", "dimensions_of_bonding": 3, "is_polar": false, "nearest_neighbours_Å": {"Zr–Cl": 2.48, "Ga–Cl": 2.94, "Rb–Cl": 3.22}, "neighbours": {"Rb": "6 Cl at 3.22 Å [RbCl₆ octahedron, angles 86 to 94°]", "Ga": "6 Cl at 2.94 Å [GaCl₆ octahedron, angles 71 to 98°]", "Zr": "6 Cl at 2.48 Å [ZrCl₆ octahedron, angles 87 to 93°]", "Cl": "1 Zr at 2.48 Å, 1 Ga at 2.94 Å and 1 Rb at 3.22 Å"}, "lowest_mixture_of_other_formulas": [{"formula": "ZrCl4", "space_group": "P2/c", "share_of_atoms": 0.37, "formation_energy_eV_per_atom": -2.161, "structure_is_from": "the Materials Project"}, {"formula": "Rb2ZrCl6", "space_group": "Fm-3m", "share_of_atoms": 0.333, "formation_energy_eV_per_atom": -2.348, "structure_is_from": "the Materials Project"}, {"formula": "RbGaCl4", "space_group": "Pnma", "share_of_atoms": 0.222, "formation_energy_eV_per_atom": -1.806, "structure_is_from": "the Materials Project"}, {"formula": "Ga", "share_of_atoms": 0.074}], "energy_above_that_mixture_meV_per_atom": 72}, "notes_on_the_results": {"notes": ["Through its 6 Cl, Ga shares edges with 3 Zr. Through its 6 Cl, Zr shares edges with 3 Ga. That count leaves out Rb.", "The formation energy is relative to bcc Rb, α-Ga, ω-Zr (lower in r²SCAN+rVV10 than its usual form) and Cl₂ molecules.", "No moments survive from a start with parallel spins.", "The band gap is indirect, from a point near k = (0.33, 0.33, 0.01) to Γ. The least direct gap lies at a point near k = (0.56, −0.17, 0.25). Here k is in the reciprocal axes of the conventional cell."], "on_the_method": {"known_error": "On compounds with a large volume per atom in our tests, it missed measured formation enthalpies by 0.06 eV per atom and volumes by 1.7% on average. Its competing phases and elements may have used any of our builds. Put on one zero, their energies agreed within 0.13 meV per atom in nine of ten, but about one magnetic run in fifty ended in another state."}}, "run_times": {"relaxation_and_ground_state": ["The learned potential PET-MAD, first guess at the structure, which DFT may not use (18 atoms): 10 s on 4 vCPUs (AMD EPYC).", "r²SCAN+rVV10 single point (18 atoms, 32 k-points, spin-polarised): 15 s on 16 vCPUs (Intel Xeon).", "r²SCAN+rVV10 relaxation, 3 runs (18 atoms): from 9 s (32 k-points, 2 steps) to 20 s (32 k-points, 7 steps) on 16 vCPUs (Intel Xeon), summing to 38 s.", "r²SCAN+rVV10 single point with band energies, 2 runs (18 atoms, 32 k-points): 6 s (bands at 25 k-points) and 14 s (bands at 42 k-points) on 16 vCPUs.", "Together these used 20 vCPU-minutes."]}}